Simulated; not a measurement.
{"formula": "C9H15NO3", "space_group": "P2_1", "property": "band gap", "method": {"name": "HSE06, without phonons or spin–orbit coupling, but for the values that name the coupling", "program": "dft", "known_error": "In our tests on crystals of molecules or rare-gas atoms, HSE06's gap was 2 to 4.6 eV narrower than our G₀W₀'s and 3.8 narrower than one measured band gap, though 0.3 above one edge of absorption."}, "notes": ["HSE06's band edges were sought on its k-mesh, at points where the ground state's bands lie at or near their edges, and where its own levels pointed to a narrower gap. So a place that symmetry doesn't fix is usually taken from those bands, and is only rough.", "Coordinates of k are in the reciprocal axes of the conventional cell."], "caution": "The crystal's structure or ground state is in some doubt; see the notes after the results.", "values": {"band_gap_eV": 5.94, "gap_type": "indirect", "valence_top_at": "zone-boundary point k = (0.5, 0.5, 0)", "conduction_bottom_at": "zone-boundary point k = (0.5, 0, −0.5)", "least_direct_gap_eV": 5.97, "least_direct_gap_at": "near k = (0.5, 0.33, −0.5)", "band_gap_with_spin_orbit_eV": 5.93}, "structure": {"cell": {"a": 5.356, "b": 7.733, "c": 11.112, "beta": 90.45}, "sites": [["C", "2a", 0.072, 0, 0.0696], ["C", "2a", 0.1147, 0.5265, 0.8315], ["C", "2a", 0.1918, 0.7143, 0.8157], ["C", "2a", 0.1899, 0.2592, 0.5736], ["C", "2a", 0.2258, 0.4239, 0.6479], ["C", "2a", 0.3183, 0.2769, 0.4521], ["C", "2a", 0.3908, 0.5804, 0.1917], ["C", "2a", 0.4291, 0.3766, 0.7398], ["C", "2a", 0.4452, 0.1826, 0.7271], ["H", "2a", 0.0283, 0.796, 0.801], ["H", "2a", -0.0082, 0.2299, 0.5588], ["H", "2a", 0.1203, 0.8635, 0.0639], ["H", "2a", 0.0066, 0.5419, 1.0163], ["H", "2a", 0.2413, 0.0743, 0.0877], ["H", "2a", 0.1973, 0.622, 0.2047], ["H", "2a", 0.2253, 0.3813, 0.402], ["H", "2a", 0.2903, 0.7591, 0.8961], ["H", "2a", 0.2698, 0.5367, 0.5927], ["H", "2a", 0.3136, 0.7287, 0.7382], ["H", "2a", 0.2939, 0.1565, 0.4011], ["H", "2a", 0.379, 0.9203, 0.573], ["H", "2a", 0.3902, 0.9375, 0.2753], ["H", "2a", 0.4059, 0.4422, 0.2088], ["H", "2a", 0.4377, 0.6063, 0.0978], ["O", "2a", 0.015, 0.4579, 0.7224], ["O", "2a", 0.3313, 0.4226, 0.8553], ["O", "2a", 0.4247, 0.8125, 0.5298], ["N", "2a", 0.3119, 0.1192, 0.6421]], "relaxed_in": "r²SCAN+rVV10", "starting_structure": "a measured one from the Crystallography Open Database"}, "ground_state": {"method": "r²SCAN+rVV10", "program": "dft", "energy_above_hull_meV_per_atom": 179, "band_gap_eV": 4.62, "magnetic_order": "none"}, "notes_on_the_results": {"notes": ["The gap with spin–orbit coupling is HSE06's, less the 0.01 eV that the coupling takes from the gap in r²SCAN on this structure.", "The remaining notes are on the crystal's structure and ground state.", "The crystal's relaxation moved far from the starting structure.", "Its volume ends 8% smaller than in the measured structure from which it began. The calculation leaves out thermal and zero-point expansion."]}, "run_times": {"this_property": ["HSE06 single point with band energies (56 atoms, 18 k-points, bands at 8 k-points): 51 s on 16 vCPUs (AMD EPYC).", "r²SCAN single point, 2 runs (56 atoms): 9 s (24 k-points) and 15 s (105 k-points) on 16 vCPUs (AMD EPYC).", "r²SCAN single point with band energies, 2 runs (56 atoms, 24 k-points): 17 s (bands at 75 k-points) and 20 s (bands at 44 k-points) on 16 vCPUs (AMD EPYC).", "r²SCAN+SOC single point with band energies (56 atoms, 24 k-points, with a search for the band edges over many further k-points): 64 s on 16 vCPUs (AMD EPYC).", "Together these used 47 vCPU-minutes.", "Of these, the runs added for a study of the band edges with spin–orbit coupling (methods run: r²SCAN, r²SCAN+SOC) used 33 vCPU-minutes.", "A calculation may also rest on runs that weren't added for it."]}}